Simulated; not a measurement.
{"formula": "TiNI", "space_group": "Pmmn", "property": "point defect", "of": {"defect": "interstitial Ti"}, "method": {"name": "HSE06 supercell at one k-point, with the atoms held where r²SCAN+rVV10 left them after a search in PBEsol, and corrected for its size", "program": "VASP 6.6.1, with our DFT code for the band gap and the permittivities, and pydefect 0.10.1 for the correction", "known_error": "This sort of defect wasn't checked systematically, but donors' levels deeper than 0.1 eV were 0.3 eV from measured ones on average, and anion vacancies' 0.5 eV; those tests had no host whose gap r²SCAN closes."}, "notes": ["VASP then ran HSE06 on two of the defect's structures and on the perfect cell, with the atoms held. Those are the states that were stable in r²SCAN or might become so, with any other spin that lay lowest in PBEsol but that neither of the two could hold, and the hybrid hasn't tested any other charge. The valence-band top is the perfect cell's highest level, moved by r²SCAN's step from its k-point to the true top, and the gap of 0.5 eV is HSE06's by our DFT code. Spin–orbit coupling is left out, and may narrow that gap by up to a few tenths of an eV.", "A shallow level's depth isn't the hybrid's own, since the model takes its mass and permittivity from the study in r²SCAN."], "caution": "Some of these results are doubtful; see the notes after them.", "structure": {"origin_choice": 2, "cell": {"a": 3.521, "b": 3.928, "c": 9.026}, "sites": [["Ti", "2a", 0.25, 0.25, 0.0777], ["N", "2b", 0.25, 0.75, 0.0342], ["I", "2b", 0.25, 0.75, 0.6796]], "relaxed_in": "r²SCAN+rVV10", "starting_structure": "a measured one from the Crystallography Open Database"}, "values": {"host_band_gap_eV": 0.55, "stable_charges": [4, 3, 2, 1, 0], "further_charges_may_be_stable": true, "transition_levels": [{"charges": "+4/+3", "above_valence_band_eV": 0.46, "below_conduction_band_eV": 0.08, "kind": "shallow donor"}, {"charges": "+3/+2", "above_valence_band_eV": 0.5, "below_conduction_band_eV": 0.05, "kind": "shallow donor"}, {"charges": "+2/+1", "above_valence_band_eV": 0.52, "below_conduction_band_eV": 0.02, "kind": "shallow donor"}, {"charges": "+1/0", "above_valence_band_eV": 0.55, "below_conduction_band_eV": 0.0, "kind": "shallow donor"}]}, "ground_state": {"method": "r²SCAN+rVV10", "program": "our DFT code", "energy_above_hull_meV_per_atom": 0, "magnetic_order": "none"}, "notes_on_the_results": {"notes": ["Charges from +4 to +2 were calculated, in a supercell of 48 atoms whose images lie 10.6 Å apart. There, at one mean-value k-point, away from Γ, VASP relaxed six defect structures with PBEsol, and then, with r²SCAN+rVV10, the best at each charge that the defect held. A relaxation stops, often at its first step in the second functional, once it is predicted to gain under 4 meV more in the first or 8 meV in the second, and that gain is counted. One that runs out of steps may have up to 50 meV left. The size correction (after Kumagai and Oba) uses a static permittivity of 7 to 73 by axis, from our DFT code's perturbation theory with r²SCAN. That functional gives this crystal a direct gap of only 0.07 eV, so the permittivity is a rough one, from a coarse k-mesh that avoids the points of high symmetry.", "As the Fermi level rises through the gap, the defect's charge goes from +4 to +3, then +2, then +1, then 0. (+4/+3) is shallow: no deeper state of its electron was found, and a hydrogen-like model with a calculated band mass of 0.31 free-electron masses binds it by roughly 0.084 eV. (+3/+2) is shallow: no deeper state of its electron was found, and a hydrogen-like model with a calculated band mass of 0.31 free-electron masses binds it by roughly 0.047 eV. (+2/+1) is shallow: no supercell had that charge, and a hydrogen-like model with a calculated band mass of 0.31 free-electron masses binds it by roughly 0.021 eV. (+1/0) is shallow: no supercell had that charge, and a hydrogen-like model with a calculated band mass of 0.31 free-electron masses binds it by under 0.01 eV. No negative state was found to be stable in the gap.", "Counting from the valence-band top, the study from r²SCAN+rVV10's energies, in the same gap, has (+4/+3) shallow, about 0.084 eV from the conduction-band bottom by a hydrogen-like model; (+3/+2) shallow, about 0.047 eV from the conduction-band bottom by a hydrogen-like model; (+2/+1) shallow, about 0.021 eV from the conduction-band bottom by a hydrogen-like model; (+1/0) shallow, under 0.01 eV from the conduction-band bottom by a hydrogen-like model.", "At a charge of +4, it has 1 N at 1.82 Å and 1 I at 2.72 Å.", "In HSE06 some of the charge is in a band at a charge of +3, so that state is left out.", "Where Ti has a partly filled d or f shell, its levels are less sure, since its structures and spins come from semilocal functionals, and a hybrid too can misplace such a shell. No run was made at a charge of +1 and 0, so a deeper state there isn't ruled out. No run was made at a negative charge, since the search stops where PBEsol shows no level of the defect's own for more electrons, so such a state isn't ruled out.", "These further numbers aren't settled. A state at a charge of +3 isn't counted, since some of the charge is in a band. If it is counted, then by HSE06's own states, at +4 and +3, (+4/+3) lies 0.45 eV inside the conduction band. The energy of so spread an electron depends on the cell. At its one k-point, the perfect crystal's lowest empty level lies 0.50 eV above the conduction-band bottom, and the electron gains up to 0.13 eV by exchange with itself.", "Each charge's spin was chosen at a k-point that splits degenerate levels, and in PBEsol unless another came close there, so a higher one may be the true one. Only its likeliest places were calculated, so a lower one may have been missed. With so narrow a gap in r²SCAN the bands are far from parabolic, so the band mass is rough, and so is a shallow level's depth. Only the nearest neighbours are listed, so longer bonds may be left out.", "The remaining notes are on the crystal's structure and ground state.", "In r²SCAN+rVV10, a gap as narrow as this crystal's is often half the real one, or less."]}, "run_times": {"this_property": ["Our DFT code, r²SCAN single point, 2 runs (6 atoms): 8 s (80 k-points) and 13 s (720 k-points) on 4 vCPUs (AMD EPYC).", "Our DFT code, r²SCAN single point with band energies (6 atoms, 336 k-points, bands at 303 k-points): 7 s on 16 vCPUs (AMD EPYC).", "Our DFT code, r²SCAN single point with band energies, 2 runs (6 atoms, 336 k-points): 9 s (bands at 4 k-points) and 14 s (bands at 15 k-points) on 4 vCPUs (AMD EPYC).", "Our DFT code, HSE06 single point with band energies, 2 runs (6 atoms, 120 k-points): 52 s (bands at 2 k-points) and 69 s (bands at 4 k-points) on 16 vCPUs (AMD EPYC).", "Our DFT code, HSE06 single point (6 atoms, 120 k-points): 35 s on 16 vCPUs (AMD EPYC).", "Our DFT code, r²SCAN single point with band energies (6 atoms, 160 k-points, bands at 4 k-points): 9 s on 4 vCPUs (AMD EPYC).", "Our DFT code, r²SCAN DFPT permittivity and Born charges with their ground state (6 atoms, 64 k-points): 3.2 min on 4 vCPUs (AMD EPYC).", "Our DFT code, r²SCAN DFPT Γ-point phonons with their ground state (6 atoms, 64 k-points): 6.9 min on 4 vCPUs (AMD EPYC).", "pydefect, finite-size charge corrections, 15 runs: 2 to 9 s each on 4 vCPUs, summing to 55 s.", "Its runs, timed or not, include those on the perfect crystal, and the semilocal search for the defect's structures."]}}